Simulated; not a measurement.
{"formula": "Sc2CoAl4Si2", "space_group": "I4/mmm", "property": "electron–phonon coupling and superconductivity", "method": {"name": "Harmonic phonons and their coupling to the electrons by linear response in r²SCAN, without spin–orbit coupling, and then the isotropic Eliashberg equations, with an assumed μ* of 0.13, the conventional value (arXiv:cond-mat/9604124), which we take at the phonons' root mean square energy", "program": "dft", "known_error": "In our tests on 39 superconductors it gave 0.3 to 5.5 times the measured transition temperature, and typically 1.3 times, on 20 its λ was typically 1.5 times the value inferred from experiment, and a few metals that hardly superconduct, or don't, got transitions of up to 12 K."}, "notes": ["The mesh of phonons stands for a supercell 12 Å wide. The electrons' smearing of 0.4 eV, with which the phonons were calculated, can hide a weak charge-density wave. For the sums over the Fermi surface, the phonons and their coupling were interpolated onto a much denser mesh.", "A transition temperature of zero means that none was found down to 0.1 K."], "caution": "Some of these results are doubtful; see the notes after them.", "structure": {"cell": {"a": 3.982, "c": 18.627}, "sites": [["Sc", "4e", 0, 0, 0.1857], ["Co", "2a", 0, 0, 0], ["Al", "8g", 0, 0.5, 0.0694], ["Si", "4e", 0, 0, 0.333]], "relaxed_in": "r²SCAN", "starting_structure": "a calculated one, made by putting other elements into a structure from the Materials Project or the Crystallography Open Database and relaxing it with the learned potential PET-OMat"}, "values": {"electron_phonon_coupling_lambda": 0.16, "lambda_by_the_element_that_moves": {"Sc": 0.05, "Co": 0.02, "Al": 0.05, "Si": 0.04}, "three_lowest_branches_share_of_lambda_percent": 13, "most_strongly_coupled_share_of_the_zone_that_gives_half_of_lambda_percent": 41, "superconducting_temperature_K": 0.0, "superconducting_temperature_at_other_mu_star_K": {"0.10": 0, "0.16": 0}, "superconducting_temperature_anisotropic_K": 0.0, "sommerfeld_coefficient_with_phonon_enhancement_mJ_per_K2_per_mol_of_formula_units": 5.5, "states_of_both_spins_at_fermi_level_per_eV_per_atom": 0.22, "plasma_energy_eV": 3.0, "root_mean_square_fermi_speed_1e6_m_per_s": 0.51, "coupling_weighted_logarithmic_mean_phonon_energy_meV": 27, "coupling_weighted_root_mean_square_phonon_energy_meV": 30, "lambda_times_mean_square_phonon_energy_meV2": 150, "phonon_energy_below_which_half_of_lambda_lies_meV": 27, "highest_phonon_energy_meV": 53}, "ground_state": {"method": "r²SCAN", "program": "dft", "energy_above_hull_meV_per_atom": 0, "magnetic_order": "none"}, "notes_on_the_results": {"notes": ["With an eighth of the points on the mesh for the Fermi surface, λ comes out 18% higher. That is usually mostly the coarser mesh's own error, and no error bar. The full mesh's density of states is within 3% of the converged one. The phonons' own mesh wasn't refined. The phonons were calculated directly at none of the wavevectors that would double the primitive cell, so an instability there could be missed."]}, "run_times": {"this_property": ["r²SCAN single point, 2 runs (9 atoms): 5 s (64 k-points) and 6 s (675 k-points) on 4 vCPUs.", "r²SCAN relaxation (9 atoms, 256 k-points, 3 steps): 14 s on 4 vCPUs (Intel Xeon Platinum 8488C).", "r²SCAN DFPT electron–phonon coupling with its ground state, Boltzmann resistivity and Eliashberg equations (9 atoms, 243 k-points, 9-point q-mesh, 4,608-point fine k- and q-mesh): 45 min on 16 vCPUs (AMD EPYC).", "Together these used 12 vCPU-hours."]}}